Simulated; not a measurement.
{"formula": "C15H13F", "space_group": "Cc", "property": "point defect", "of": {"defect": "O on F's site"}, "method": {"name": "HSE06 supercell at one k-point, with the atoms held where r²SCAN+rVV10 left them after a search in PBEsol, and corrected for its size", "program": "VASP 6.6.1, with our DFT code for the band gap and the permittivities, and pydefect 0.10.1 for the correction"}, "notes": ["Charges from +1 to −1 were calculated, in a supercell of 116 atoms whose images lie 9.4 Å apart. There, at one mean-value k-point, away from Γ, VASP relaxed nine defect structures with PBEsol, and then, with r²SCAN+rVV10, the best at each charge that the defect held. A relaxation stops, often at its first step in the second functional, once it is predicted to gain under 4 meV more in the first or 8 meV in the second, and that gain is counted. One that runs out of steps may have up to 50 meV left. The size correction (after Kumagai and Oba) uses a static permittivity of 2.8 to 3.3 by axis.", "Only the nearest neighbours are listed, so longer bonds may be left out.", "The remaining notes are on the crystal's structure and ground state.", "In a crystal of molecules, the gap in r²SCAN+rVV10 was typically 35 to 45% narrower than by G₀W₀ in our tests."], "caution": "Some of these results are doubtful; see the notes after them.", "values": {"host_band_gap_eV": 4.23, "stable_charges": [0, -1], "transition_levels": [{"charges": "0/-1", "above_valence_band_eV": 2.54, "below_conduction_band_eV": 1.68}]}, "structure": {"cell": {"a": 7.68, "b": 17.236, "c": 8.01, "beta": 92.86}, "sites": [["C", "4a", 0, 0.0322, 0], ["C", "4a", 0.0069, 0.2703, 0.5576], ["C", "4a", 0.0523, 0.0901, 0.1128], ["C", "4a", 0.1819, 0.2661, 0.5575], ["C", "4a", 0.2371, 0.1378, 0.7001], ["C", "4a", 0.2416, 0.3942, 0.4235], ["C", "4a", 0.2718, 0.1904, 0.5732], ["C", "4a", 0.291, 0.3361, 0.5386], ["C", "4a", 0.3241, 0.0671, 0.7116], ["C", "4a", 0.3456, 0.4591, 0.4036], ["C", "4a", 0.3718, 0.291, 0.0524], ["C", "4a", 0.3987, 0.1708, 0.4608], ["C", "4a", 0.4499, 0.3443, 0.6307], ["C", "4a", 0.4456, 0.0472, 0.596], ["C", "4a", 0.4832, 0.0997, 0.4706], ["H", "4a", 0.0118, 0.5084, 0.1038], ["H", "4a", 0.0791, 0.4145, 0.8805], ["H", "4a", 0.0804, 0.0188, 0.4859], ["H", "4a", 0.1743, 0.0848, 0.1859], ["H", "4a", 0.1223, 0.3877, 0.3472], ["H", "4a", 0.1433, 0.1525, 0.792], ["H", "4a", 0.2793, 0.2795, 0.9469], ["H", "4a", 0.2969, 0.2904, 0.1651], ["H", "4a", 0.2977, 0.028, 0.813], ["H", "4a", 0.3077, 0.5024, 0.3105], ["H", "4a", 0.4306, 0.212, 0.3648], ["H", "4a", 0.4273, 0.3485, 0.0385], ["H", "4a", 0.4933, 0.2989, 0.717], ["F", "4a", 0.4316, 0.1583, 0.058]], "relaxed_in": "r²SCAN+rVV10", "starting_structure": "a measured one from the Crystallography Open Database"}, "ground_state": {"method": "r²SCAN+rVV10", "program": "our DFT code", "energy_above_hull_meV_per_atom": 170, "magnetic_order": "none"}, "notes_on_the_results": {"notes": ["VASP then ran HSE06 on two of the defect's structures and on the perfect cell, with the atoms held. Those are the states that were stable in r²SCAN or might become so, and the hybrid hasn't tested any other charge. The valence-band top is the perfect cell's highest level, moved by r²SCAN's step from its k-point to the true top, and the gap of 4.2 eV is HSE06's by our DFT code.", "As the Fermi level rises through the gap, the defect's charge goes from 0 to −1. (0/−1) lies 2.54 eV above the valence-band top and 1.68 eV below the conduction-band bottom. No positive state was found to be stable in the gap.", "Counting from the valence-band top, the study from r²SCAN+rVV10's energies, in the same gap, has (0/−1) at 2.50 eV.", "At a charge of −1, it has 1 C at 1.27 Å, where F had 1 C at 1.36 Å. At a charge of 0, with one unpaired electron and 45% of the atoms' spin on one C and one O, it has 1 C at 1.24 Å, where F had 1 C at 1.36 Å.", "At a charge of +1 at least one starting structure didn't settle, or rearranged the whole cell, and is left out.", "HSE06 often makes so wide a gap too narrow, by a few tenths of an eV or, in the widest, by over 2 eV, so levels may lie further from one edge or both than is given, and one just inside the true gap may be missed.", "The remaining notes are on the crystal's structure and ground state.", "Its volume ends 6% smaller than in the measured structure from which it began. The calculation leaves out thermal and zero-point expansion."], "on_the_method": {"known_error": "Only two deep acceptors' levels were checked, which were 0.06 and 0.13 eV deeper than measured."}}, "run_times": {"this_property": ["Our DFT code, r²SCAN single point, 2 runs (58 atoms): 8 s (3×3×3 k-mesh) and 33 s (90 k-points) on 16 vCPUs.", "Our DFT code, r²SCAN single point with band energies, 3 runs (58 atoms): from 10 s (36 k-points, bands at 4 k-points) to 32 s (3×3×3 k-mesh, bands at 65 k-points) on 16 vCPUs (AMD EPYC), summing to 56 s.", "Our DFT code, HSE06 single point with band energies (58 atoms, 12 k-points, bands at 2 k-points): 2.3 min on 16 vCPUs (AMD EPYC).", "Our DFT code, r²SCAN DFPT Γ-point phonons, permittivity and Born charges with their ground state (58 atoms, 3×3×3 k-mesh, further k-points of its own for the field's response): 3.0 min on 16 vCPUs (AMD EPYC).", "pydefect, finite-size charge corrections, 10 runs: 2 to 5 s each on 4 vCPUs (Intel Xeon), summing to 26 s.", "Its runs, timed or not, include those on the perfect crystal, and the semilocal search for the defect's structures."]}}